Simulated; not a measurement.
{"fragment": "CHNH2", "formula": "CH3N", "face": "TiN(100)", "about": "Part of a network of reactions for the thermal atomic layer deposition of TiN on itself. The slab was cut from the crystal at rev-vdW-DF2's lattice (a = 4.230 Å), and is 6.4 Å thick, with its lowest 50% of atoms held and N and Ti outermost. In rev-vdW-DF2 it had the lowest surface energy of 6 endings with the film's own formula, of 6 low-index faces that aren't polar, each in its smallest cell. In rev-vdW-DF2's tests of this slab with Cl, CO and an adatom, a finer k-mesh than the energies' moved an energy of adsorption by up to 0.03 eV (1.4%), a wider cell (where the site was the same) by 0.010 eV (0.5%), and more held layers by 0.12 eV (6.2%), where the percentages are of those energies' mean size. Its low work function can bring the program's warning of density in the vacuum, but 7.5 Å more vacuum moved the energies of NH₃, NH₂ and Br by under 0.001 eV (0.1% of their binding). Vibrations are taken on a rigid slab, so by the reduced mass the stretch of a bond to one of its N, other than H's, can be a quarter or more too low.", "method": "Plane-wave PAW DFT. rev-vdW-DF2 made the structures and vibrations, from starts that learned potentials proposed, and r²SCAN+rVV10, optB88-vdW and RPBE are single points on those structures. optB88-vdW is close kin to rev-vdW-DF2, so their agreement shows little, and RPBE has no dispersion, so it binds large fragments too weakly. A star marks what is adsorbed. Each fragment is alone in its cell on a clean face, where a film that grows is crowded and rough. Energies are electronic, with no zero-point energy unless they say so. The slab is Ti48N48, with its lowest 48 atoms held, in a cell of 1.07 nm² by 22.5 Å, with a dipole correction. Its k-mesh is 2×2 shifted for structures and 3×3 for energies, which are extrapolated from a Gaussian smearing of 0.2 eV. Each energy had a search for lower electronic states. rev-vdW-DF2's also tested for a magnet, and the other methods have spin only where it found one. Free molecules and solids were relaxed in rev-vdW-DF2 too, in cells and meshes of their own, and each method has one cutoff for them and the slab. Atoms count as bonded within 1.22 times the sum of their covalent radii plus 0.1 Å, and hollows of different stacking aren't told apart. Wavenumbers are with the slab held still, so by the reduced mass the stretch of a bond to one of its atoms is too low, by up to about half where that atom is much the lighter.", "search": "The learned potential PET-MAD relaxed 40 starts, which were made by docking it at random sites. It then tried 16 changes to the lowest. Another learned potential relaxed 96 more starts. DFT relaxed 2 of the proposed structures.", "known_errors": ["Against 9 binding energies of H, O and small molecules on Ru, Rh and Ir, derived from measurements, the mean absolute error was 0.33 eV (29% of the mean size) in rev-vdW-DF2, 0.49 (43%) in r²SCAN+rVV10, 0.33 (29%) in optB88-vdW and 0.29 (25%) in RPBE. In rev-vdW-DF2, all of them were too strong. RPBE's error is mostly that of NH₃ and two alkanes, which it binds too weakly or not at all. In rev-vdW-DF2, 7 differences between them of over 0.2 eV (0.61 on average) were 25% off, and 100% had the right sign. So rev-vdW-DF2 missed our pass mark (0.2 eV and 25%, with differences under 50% off and 85% right in sign). Trends between faces are barely tested. No measured case had a halogen, a precursor or a large ligand, or was on Mo or a compound.", "A random 75 early fragments were searched again, about three times as hard and from another seed. In rev-vdW-DF2 that found a state over 0.1 eV lower (3% of a mean formation energy) in 6 of them, by at most 0.8 eV. The larger ones among them had had about 50 to 65 starts on PET-MAD, where later ones have 112."], "formation_energy_eV": {"reaction": "CH4(g) + NH3(g) → CHNH2* + 2 H2(g)", "rev-vdW-DF2": 1.8, "r²SCAN+rVV10": 1.94, "optB88-vdW": 1.79, "RPBE": 2.72, "range": "0.93 eV, 45% of their mean size (0.15 eV without RPBE)", "signs": "agree"}, "in_rev-vdW-DF2": {"bonded": "C to 1 N and 1 Ti; N to 1 Ti", "bonds_to_the_slab_Å": {"C1–N(s)": [1.46], "C1–Ti(s)": [2.17], "N3–Ti(s)": [2.24]}, "own_bonds_Å": {"C1–H2": 1.11, "C1–N3": 1.48, "N3–H4": 1.03, "N3–H5": 1.02}, "bader_charge_e": -0.12, "bader_charges_e": {"C1": 0.27, "H2": -0.04, "N3": -1.05, "H4": 0.34, "H5": 0.36}, "work_function_eV": {"clean": 3.17, "with_it": 2.84}, "d_band_centre_of_the_bonded_atoms_when_clean_eV": 0.79, "largest_move_of_a_slab_atom_Å": 0.14, "wavenumbers_cm-1": "195 235 409 430 543 660 824 933 976 1122 1288 1557 2821 3312 3422", "poses_and_their_eV_above_it_on_the_structures_mesh": [["C to 1 N and 1 Ti; N to 1 Ti", 0.0], ["C to 1 Ti", 0.41]], "structure_Å": "C1 0.00 0.00 1.41; H2 -0.03 -0.86 2.12; N3 -0.61 1.23 1.98; H4 -1.42 1.04 2.58; H5 0.07 1.78 2.50; Ti(s) 1.58 0.20 -0.06; N(s) -0.59 -0.28 0.11; Ti(s) -1.03 1.97 -0.09"}, "run_times": ["a search for a fragment's poses with the learned potential PET-MAD (101 atoms): 156 s on 16 vCPUs (Intel Xeon).", "relaxations with a learned potential, and not DFT (101 atoms): 16 s on one shared H100.", "rev-vdW-DF2 relaxation of a slab, 3 runs (96 to 101 atoms): 72 to 111 s each on 16 vCPUs (AMD EPYC, Intel Xeon).", "rev-vdW-DF2 single point on a slab, with a search for lower electronic states, 3 runs (96 to 101 atoms): 50 to 381 s each on 16 vCPUs (AMD EPYC, Intel Xeon).", "r²SCAN+rVV10 single point on a slab, with a search for lower electronic states, 2 runs (96 to 101 atoms): 131 to 211 s each on 16 vCPUs (AMD EPYC).", "optB88-vdW single point on a slab, with a search for lower electronic states, 2 runs (96 to 101 atoms): 90 to 105 s each on 16 vCPUs (Intel Xeon).", "RPBE single point on a slab, with a search for lower electronic states, 2 runs (96 to 101 atoms): 42 to 47 s each on 16 vCPUs (AMD EPYC, Intel Xeon).", "rev-vdW-DF2 force constants of an adsorbate by finite differences in the DFT code (101 atoms): 514 s on 16 vCPUs (AMD EPYC)."]}